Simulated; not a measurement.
{"formula": "La4InGa2", "space_group": "R-3m", "property": "Bader charges", "method": {"name": "r²SCAN, with Bader's analysis of the density", "program": "our DFT code", "known_error": "In our tests on over 100 crystals, our DFT code's and VASP's mean charges of an element differed by 0.01 e in the median, and by about 0.3 e at most, in perchlorates, where our DFT code's match a calculation with all the electrons."}, "notes": ["Sites are numbered by element in the order of the structure's list, and are given only where an element's atoms differ by 0.05 e or more.", "A Bader charge is not an oxidation state: in a salt it's usually smaller, and in an alloy it also counts how the atoms share the space.", "Our own script averages the atoms' charges, and gives any maximum of the density on a bond between two like atoms of a non-metal or metalloid to those atoms.", "Electrons between the atoms, as in an electride, count as an atom's unless the density has a maximum there."], "structure": {"cell": {"a": 5.335, "c": 25.956}, "sites": [["La", "6c", 0, 0, 0.132], ["La", "6c", 0, 0, 0.3837], ["In", "3a", 0, 0, 0], ["Ga", "6c", 0, 0, 0.2514]], "relaxed_in": "r²SCAN", "starting_structure": "a calculated one from the Alexandria database"}, "values": {"mean_charges_e": {"La": 1.05, "In": -0.96, "Ga": -1.63}, "charges_of_unlike_sites_e": {"La1": 0.94, "La2": 1.16}, "mean_basin_volumes_Å3": {"La": 28.2, "In": 32.0, "Ga": 34.2}}, "ground_state": {"method": "r²SCAN", "program": "our DFT code", "energy_above_hull_meV_per_atom": 112, "magnetic_order": "none"}, "run_times": {"this_property": ["Our DFT code, r²SCAN single point with Bader charges (7 atoms, 500 k-points): 35 s on 4 vCPUs (Intel Xeon)."]}}